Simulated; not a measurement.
{"material": "amorphous Si₀.₇Mg₀.₃O₁.₇ on 4H-SiC", "family": "amorphous insulators on GaN and silicon carbide", "design": {"channel": "4H-SiC", "host": "Si", "guest": "Mg", "share": 0.3, "nitrogen": 0}, "what": "one periodic stack of amorphous Si₀.₇Mg₀.₃O₁.₇ and 4H-SiC(0001), with two interfaces", "formula": "Mg12C120H24O80Si148", "method": "Quenched from the melt with the learned potential PET-MAD, and partly relaxed in r²SCAN with the channel's inner planes held. The barriers use this stack's line-up, HSE06 edges for the channel, and dielectric-dependent PBE0 edges for the vibrating glass. The channel is two mirrored halves, whose backs are capped with hydrogen and face each other across a gap.", "check_against_measurements": {"summary": "Barriers for holes were compared with 18 photoemission values from three groups, mostly of simple oxides on GaN. A change of insulator within one group's values was 0.63 eV off, against 1.03 eV for predicting no change, but among the metal oxides alone it was hardly better than predicting no change. Barriers for electrons failed the same check (1.6 eV off, no better than no change), and oxynitrides, the interface's own dipole and the other properties are unchecked.", "properties": {"barrier for holes": {"bar": "missed, with an error in a change of 0.63 eV, where 0.5 was allowed and predicting no change gives 1.03", "least_change_taken_as_resolved": "0.65 eV"}}, "failed": {"barrier for electrons": "an error in a change of 1.63 eV, against a bar of 0.50 and 1.60 for predicting no change"}}, "known_limit": "Against 12 measured cases on GaN and SiC, ten of this method's conduction edges were within about 0.8 eV, as often high as low. MgO's was about 3 eV too low, and that of an oxide of Al and Ti 1.5 eV too high. So a change in the barrier for electrons between insulators was no better than predicting none.", "caveats": ["By our own rule, a cell is partly crystallised if its cations' strongest Bragg peak is over half a perfect crystal's. Glassy ones have 0.15 to 0.4 of it, and some lie between.", "The hybrid's gaps of these glasses can miss those of real films by about 2 eV either way. Silica's is 9.9 eV against a measured 8.9 (Afanas'ev and Stesmans, 2000), and MgO's barriers on GaN are 2.3 eV for holes and 0.1 for electrons, against a measured 1.2 and 2.8 (Supardan and colleagues, 2019)."], "against_photoemission": "This very pair wasn't compared. In the check's SiO₂ on 4H-SiC, the insulator's conduction edge over the channel's valence edge is 0.13 eV above one group's measured value, and the barrier for holes is 0.88 eV above one group's measured value. This design may miss by another amount.", "quench_ps": 13.8, "partly_crystallised": false, "strongest_bragg_peak_of_the_cations": 0.205, "barriers_ev": {"electrons": 1.845, "holes": 3.462}, "r2scan_gap_at_one_k_point_ev": 2.944, "largest_force_left_ev_angstrom": 0.129, "structure_from_learned_potential": {"lattice_angstrom": [[9.228, 5.328, 0.0], [-9.228, 5.328, 0.0], [0.0, 0.0, 45.532]], "sites_fractional": [["Si", 0.9966, 0.5046, 0.6037], ["Si", 0.1656, 0.8399, 0.6012], ["Si", 0.996, 0.0007, 0.602], ["Si", 0.1602, 0.3382, 0.6013], ["Si", 0.331, 0.6672, 0.6023], ["Si", 0.3329, 0.1812, 0.6032], ["Si", 0.5061, 0.5064, 0.6004], ["Si", 0.664, 0.8418, 0.6021], ["Si", 0.5003, 0.012, 0.6029], ["Si", 0.6667, 0.3351, 0.6006], ["Si", 0.8358, 0.6732, 0.6017], ["Si", 0.829, 0.1737, 0.6025], ["C", 0.166, 0.6705, 0.5891], ["C", 0.3326, 0.0099, 0.5896], ["C", 0.1622, 0.1703, 0.5892], ["C", 0.3335, 0.5018, 0.5882], ["C", 0.4947, 0.8382, 0.5892], ["C", 0.5008, 0.3378, 0.5875], ["C", 0.6689, 0.675, 0.5883], ["C", 0.8331, 0.0071, 0.589], ["C", 0.666, 0.1697, 0.5867], ["C", 0.832, 0.5048, 0.5883], ["C", 0.9994, 0.8383, 0.5868], ["C", 0.9955, 0.3378, 0.5882], ["Si", 0.1665, 0.6671, 0.5471], ["Si", 0.3335, 0.0022, 0.5472], ["Si", 0.1657, 0.1668, 0.5469], ["Si", 0.3333, 0.5003, 0.5465], ["Si", 0.4986, 0.8342, 0.5471], ["Si", 0.5, 0.3335, 0.5463], ["Si", 0.6673, 0.6682, 0.5466], ["Si", 0.8335, 0.0015, 0.5469], ["Si", 0.6668, 0.1668, 0.5461], ["Si", 0.8334, 0.5009, 0.5468], ["Si", 0.9997, 0.8341, 0.5461], ["Si", 0.9986, 0.3339, 0.5467], ["C", 0.1667, 0.5, 0.5329], ["C", 0.3333, 0.8333, 0.5329], ["C", 0.1667, 1.0, 0.5329], ["C", 0.3333, 0.3333, 0.5329], ["C", 0.5, 0.6667, 0.5329], ["C", 0.5, 0.1667, 0.5329], ["C", 0.6667, 0.5, 0.5329], ["C", 0.8333, 0.8333, 0.5329], ["C", 0.6667, 1.0, 0.5329], ["C", 0.8333, 0.3333, 0.5329], ["C", 0.0, 0.6667, 0.5329], ["C", 0.0, 0.1667, 0.5329], ["Si", 0.1667, 0.5, 0.4913], ["Si", 0.3333, 0.8333, 0.4913], ["Si", 0.1667, 1.0, 0.4913], ["Si", 0.3333, 0.3333, 0.4913], ["Si", 0.5, 0.6667, 0.4913], ["Si", 0.5, 0.1667, 0.4913], ["Si", 0.6667, 0.5, 0.4913], ["Si", 0.8333, 0.8333, 0.4913], ["Si", 0.6667, 1.0, 0.4913], ["Si", 0.8333, 0.3333, 0.4913], ["Si", 0.0, 0.6667, 0.4913], ["Si", 0.0, 0.1667, 0.4913], ["C", 0.1667, 0.6667, 0.4774], ["C", 0.3333, 0.0, 0.4774], ["C", 0.1667, 0.1667, 0.4774], ["C", 0.3333, 0.5, 0.4774], ["C", 0.5, 0.8333, 0.4774], ["C", 0.5, 0.3333, 0.4774], ["C", 0.6667, 0.6667, 0.4774], ["C", 0.8333, 0.0, 0.4774], ["C", 0.6667, 0.1667, 0.4774], ["C", 0.8333, 0.5, 0.4774], ["C", 0.0, 0.8333, 0.4774], ["C", 0.0, 0.3333, 0.4774], ["Si", 0.1667, 0.6667, 0.436], ["Si", 0.3333, 0.0, 0.436], ["Si", 0.1667, 0.1667, 0.436], ["Si", 0.3333, 0.5, 0.436], ["Si", 0.5, 0.8333, 0.436], ["Si", 0.5, 0.3333, 0.436], ["Si", 0.6667, 0.6667, 0.436], ["Si", 0.8333, 0.0, 0.436], ["Si", 0.6667, 0.1667, 0.436], ["Si", 0.8333, 0.5, 0.436], ["Si", 0.0, 0.8333, 0.436], ["Si", 0.0, 0.3333, 0.436], ["C", 1.0, 0.5, 0.4223], ["C", 0.1667, 0.8333, 0.4223], ["C", 0.0, 0.0, 0.4223], ["C", 0.1667, 0.3333, 0.4223], ["C", 0.3333, 0.6667, 0.4223], ["C", 0.3333, 0.1667, 0.4223], ["C", 0.5, 0.5, 0.4223], ["C", 0.6667, 0.8333, 0.4223], ["C", 0.5, 1.0, 0.4223], ["C", 0.6667, 0.3333, 0.4223], ["C", 0.8333, 0.6667, 0.4223], ["C", 0.8333, 0.1667, 0.4223], ["Si", 1.0, 0.5, 0.3807], ["Si", 0.1667, 0.8333, 0.3807], ["Si", 0.0, 0.0, 0.3807], ["Si", 0.1667, 0.3333, 0.3807], ["Si", 0.3333, 0.6667, 0.3807], ["Si", 0.3333, 0.1667, 0.3807], ["Si", 0.5, 0.5, 0.3807], ["Si", 0.6667, 0.8333, 0.3807], ["Si", 0.5, 1.0, 0.3807], ["Si", 0.6667, 0.3333, 0.3807], ["Si", 0.8333, 0.6667, 0.3807], ["Si", 0.8333, 0.1667, 0.3807], ["C", 0.1667, 0.6667, 0.3668], ["C", 0.3333, 0.0, 0.3668], ["C", 0.1667, 0.1667, 0.3668], ["C", 0.3333, 0.5, 0.3668], ["C", 0.5, 0.8333, 0.3668], ["C", 0.5, 0.3333, 0.3668], ["C", 0.6667, 0.6667, 0.3668], ["C", 0.8333, 0.0, 0.3668], ["C", 0.6667, 0.1667, 0.3668], ["C", 0.8333, 0.5, 0.3668], ["C", 0.0, 0.8333, 0.3668], ["C", 0.0, 0.3333, 0.3668], ["H", 0.1667, 0.6667, 0.3433], ["H", 0.3333, 0.0, 0.3433], ["H", 0.1667, 0.1667, 0.3433], ["H", 0.3333, 0.5, 0.3433], ["H", 0.5, 0.8333, 0.3433], ["H", 0.5, 0.3333, 0.3433], ["H", 0.6667, 0.6667, 0.3433], ["H", 0.8333, 0.0, 0.3433], ["H", 0.6667, 0.1667, 0.3433], ["H", 0.8333, 0.5, 0.3433], ["H", 0.0, 0.8333, 0.3433], ["H", 0.0, 0.3333, 0.3433], ["Si", 0.0003, 0.4927, 0.9998], ["Si", 0.1657, 0.8287, 0.0007], ["Si", 0.0053, 0.0034, 0.0006], ["Si", 0.1598, 0.3329, 0.9973], ["Si", 0.3344, 0.6676, 0.9976], ["Si", 0.3344, 0.1681, 0.0002], ["Si", 0.5057, 0.5025, 0.9975], ["Si", 0.6696, 0.838, 0.0005], ["Si", 0.4996, 0.0014, 0.0015], ["Si", 0.6645, 0.3309, 0.001], ["Si", 0.839, 0.6704, 0.0004], ["Si", 0.8356, 0.1672, 0.0003], ["C", 0.1662, 0.6629, 0.0134], ["C", 0.3314, 0.9989, 0.0139], ["C", 0.1697, 0.1712, 0.0129], ["C", 0.3345, 0.4992, 0.0107], ["C", 0.5005, 0.8346, 0.0135], ["C", 0.5002, 0.3354, 0.0139], ["C", 0.6695, 0.6689, 0.0127], ["C", 0.8368, 0.0015, 0.0139], ["C", 0.6675, 0.1658, 0.0143], ["C", 0.8337, 0.4992, 0.0128], ["C", 0.0031, 0.8355, 0.0145], ["C", 0.9993, 0.3307, 0.0152], ["Si", 0.1666, 0.6655, 0.055], ["Si", 0.3327, 0.9996, 0.0555], ["Si", 0.1675, 0.1683, 0.0549], ["Si", 0.3332, 0.4995, 0.0538], ["Si", 0.4997, 0.8334, 0.0552], ["Si", 0.4997, 0.3342, 0.0553], ["Si", 0.6667, 0.6667, 0.0549], ["Si", 0.8341, 0.0005, 0.0554], ["Si", 0.6671, 0.1665, 0.0556], ["Si", 0.8335, 0.4998, 0.055], ["Si", 0.0005, 0.8338, 0.0557], ["Si", 0.0003, 0.333, 0.0556], ["C", 0.1667, 0.5, 0.069], ["C", 0.3333, 0.8333, 0.069], ["C", 0.1667, 1.0, 0.069], ["C", 0.3333, 0.3333, 0.069], ["C", 0.5, 0.6667, 0.069], ["C", 0.5, 0.1667, 0.069], ["C", 0.6667, 0.5, 0.069], ["C", 0.8333, 0.8333, 0.069], ["C", 0.6667, 1.0, 0.069], ["C", 0.8333, 0.3333, 0.069], ["C", 0.0, 0.6667, 0.069], ["C", 0.0, 0.1667, 0.069], ["Si", 0.1667, 0.5, 0.1106], ["Si", 0.3333, 0.8333, 0.1106], ["Si", 0.1667, 1.0, 0.1106], ["Si", 0.3333, 0.3333, 0.1106], ["Si", 0.5, 0.6667, 0.1106], ["Si", 0.5, 0.1667, 0.1106], ["Si", 0.6667, 0.5, 0.1106], ["Si", 0.8333, 0.8333, 0.1106], ["Si", 0.6667, 1.0, 0.1106], ["Si", 0.8333, 0.3333, 0.1106], ["Si", 0.0, 0.6667, 0.1106], ["Si", 0.0, 0.1667, 0.1106], ["C", 0.1667, 0.6667, 0.1244], ["C", 0.3333, 0.0, 0.1244], ["C", 0.1667, 0.1667, 0.1244], ["C", 0.3333, 0.5, 0.1244], ["C", 0.5, 0.8333, 0.1244], ["C", 0.5, 0.3333, 0.1244], ["C", 0.6667, 0.6667, 0.1244], ["C", 0.8333, 0.0, 0.1244], ["C", 0.6667, 0.1667, 0.1244], ["C", 0.8333, 0.5, 0.1244], ["C", 0.0, 0.8333, 0.1244], ["C", 0.0, 0.3333, 0.1244], ["Si", 0.1667, 0.6667, 0.1659], ["Si", 0.3333, 0.0, 0.1659], ["Si", 0.1667, 0.1667, 0.1659], ["Si", 0.3333, 0.5, 0.1659], ["Si", 0.5, 0.8333, 0.1659], ["Si", 0.5, 0.3333, 0.1659], ["Si", 0.6667, 0.6667, 0.1659], ["Si", 0.8333, 0.0, 0.1659], ["Si", 0.6667, 0.1667, 0.1659], ["Si", 0.8333, 0.5, 0.1659], ["Si", 0.0, 0.8333, 0.1659], ["Si", 0.0, 0.3333, 0.1659], ["C", 1.0, 0.5, 0.1796], ["C", 0.1667, 0.8333, 0.1796], ["C", 0.0, 0.0, 0.1796], ["C", 0.1667, 0.3333, 0.1796], ["C", 0.3333, 0.6667, 0.1796], ["C", 0.3333, 0.1667, 0.1796], ["C", 0.5, 0.5, 0.1796], ["C", 0.6667, 0.8333, 0.1796], ["C", 0.5, 1.0, 0.1796], ["C", 0.6667, 0.3333, 0.1796], ["C", 0.8333, 0.6667, 0.1796], ["C", 0.8333, 0.1667, 0.1796], ["Si", 1.0, 0.5, 0.2212], ["Si", 0.1667, 0.8333, 0.2212], ["Si", 0.0, 0.0, 0.2212], ["Si", 0.1667, 0.3333, 0.2212], ["Si", 0.3333, 0.6667, 0.2212], ["Si", 0.3333, 0.1667, 0.2212], ["Si", 0.5, 0.5, 0.2212], ["Si", 0.6667, 0.8333, 0.2212], ["Si", 0.5, 1.0, 0.2212], ["Si", 0.6667, 0.3333, 0.2212], ["Si", 0.8333, 0.6667, 0.2212], ["Si", 0.8333, 0.1667, 0.2212], ["C", 0.1667, 0.6667, 0.235], ["C", 0.3333, 0.0, 0.235], ["C", 0.1667, 0.1667, 0.235], ["C", 0.3333, 0.5, 0.235], ["C", 0.5, 0.8333, 0.235], ["C", 0.5, 0.3333, 0.235], ["C", 0.6667, 0.6667, 0.235], ["C", 0.8333, 0.0, 0.235], ["C", 0.6667, 0.1667, 0.235], ["C", 0.8333, 0.5, 0.235], ["C", 0.0, 0.8333, 0.235], ["C", 0.0, 0.3333, 0.235], ["H", 0.1667, 0.6667, 0.2585], ["H", 0.3333, 0.0, 0.2585], ["H", 0.1667, 0.1667, 0.2585], ["H", 0.3333, 0.5, 0.2585], ["H", 0.5, 0.8333, 0.2585], ["H", 0.5, 0.3333, 0.2585], ["H", 0.6667, 0.6667, 0.2585], ["H", 0.8333, 0.0, 0.2585], ["H", 0.6667, 0.1667, 0.2585], ["H", 0.8333, 0.5, 0.2585], ["H", 0.0, 0.8333, 0.2585], ["H", 0.0, 0.3333, 0.2585], ["O", 0.4575, 0.509, 0.9071], ["O", 0.7192, 0.316, 0.6866], ["O", 0.928, 0.5787, 0.826], ["Si", 0.8201, 0.0955, 0.7348], ["Mg", 0.9192, 0.268, 0.8034], ["Si", 0.3962, 0.4666, 0.8736], ["O", 0.0206, 0.8382, 0.6862], ["O", 0.258, 0.6203, 0.8092], ["Si", 0.9617, 0.4246, 0.7454], ["O", 0.9986, 0.5036, 0.6387], ["O", 0.4481, 0.0907, 0.8258], ["O", 0.8431, 0.0844, 0.771], ["Mg", 0.0036, 0.7246, 0.7317], ["Mg", 0.2482, 0.4588, 0.7858], ["O", 0.2239, 0.3876, 0.8787], ["O", 0.3417, 0.6837, 0.9628], ["O", 0.4395, 0.7929, 0.696], ["Si", 0.3453, 0.1021, 0.8007], ["O", 0.8219, 0.325, 0.9244], ["O", 0.3527, 0.1657, 0.9639], ["O", 0.9035, 0.9894, 0.8153], ["O", 0.8701, 0.9921, 0.9199], ["O", 0.3464, 0.4613, 0.6749], ["O", 0.6739, 0.8568, 0.9651], ["Si", 0.4188, 0.3724, 0.6588], ["O", 0.7164, 0.7991, 0.6858], ["O", 0.0007, 0.2722, 0.9112], ["Mg", 0.5251, 0.7173, 0.6659], ["Mg", 0.2699, 0.6467, 0.72], ["Mg", 0.0251, 0.9817, 0.7143], ["O", 0.667, 0.3189, 0.6361], ["O", 0.9854, 0.9767, 0.6391], ["O", 0.6492, 0.9752, 0.7333], ["Si", 0.0084, 0.7448, 0.9437], ["O", 0.121, 0.3211, 0.9622], ["O", 0.8423, 0.174, 0.9643], ["Si", 0.222, 0.4909, 0.6591], ["Si", 0.6634, 0.1824, 0.6561], ["Mg", 0.6889, 0.1309, 0.9054], ["O", 0.8838, 0.4051, 0.7788], ["O", 0.6372, 0.3047, 0.9656], ["O", 0.8618, 0.6935, 0.6375], ["Si", 0.9799, 0.5039, 0.8513], ["Si", 0.0256, 0.0114, 0.9298], ["Mg", 0.5135, 0.237, 0.8742], ["O", 0.6545, 0.7987, 0.7852], ["O", 0.9512, 0.3517, 0.8404], ["O", 0.9415, 0.5254, 0.722], ["O", 0.4541, 0.3672, 0.8599], ["O", 0.1955, 0.0794, 0.8155], ["O", 0.7319, 0.5676, 0.6987], ["O", 0.9105, 0.072, 0.7092], ["O", 0.6143, 0.1182, 0.8658], ["Si", 0.0038, 0.8359, 0.6519], ["Si", 0.9693, 0.3165, 0.9452], ["O", 0.4688, 0.5073, 0.776], ["O", 0.3224, 0.9766, 0.7763], ["Si", 0.0709, 0.1235, 0.8238], ["O", 0.0494, 0.1385, 0.859], ["O", 0.4175, 0.846, 0.8442], ["O", 0.6585, 0.8552, 0.6369], ["O", 0.3348, 0.2266, 0.6384], ["Si", 0.54, 0.0135, 0.8381], ["Si", 0.8366, 0.4735, 0.9114], ["O", 0.1494, 0.3504, 0.6372], ["Si", 0.7368, 0.7144, 0.7123], ["Si", 0.5318, 0.6787, 0.763], ["Si", 0.536, 0.9568, 0.7072], ["Mg", 0.8006, 0.9936, 0.6672], ["O", 0.6682, 0.0228, 0.8153], ["O", 0.154, 0.814, 0.9643], ["O", 0.9822, 0.6138, 0.9229], ["O", 0.4409, 0.2609, 0.786], ["O", 0.0226, 0.0114, 0.9652], ["Si", 0.307, 0.6682, 0.8429], ["Si", 0.5936, 0.551, 0.9278], ["O", 0.9945, 0.4642, 0.9646], ["O", 0.5906, 0.3724, 0.7385], ["O", 0.6964, 0.7213, 0.9213], ["O", 0.8732, 0.8022, 0.7337], ["O", 0.6516, 0.0592, 0.6818], ["Si", 0.2979, 0.9704, 0.739], ["O", 0.1071, 0.265, 0.8038], ["O", 0.8676, 0.264, 0.7321], ["O", 0.5237, 0.5073, 0.6366], ["O", 0.216, 0.7938, 0.7347], ["O", 0.4916, 0.0192, 0.9644], ["O", 0.6849, 0.474, 0.9167], ["O", 0.3922, 0.6939, 0.7582], ["O", 0.6013, 0.9208, 0.9158], ["Si", 0.7607, 0.9604, 0.797], ["O", 0.5344, 0.5103, 0.9617], ["O", 0.5162, 0.0487, 0.6381], ["O", 0.153, 0.6187, 0.8603], ["O", 0.1305, 0.483, 0.7527], ["O", 0.8647, 0.6865, 0.9646], ["Mg", 0.9401, 0.476, 0.6794], ["O", 0.5077, 0.1564, 0.9156], ["Si", 0.8821, 0.5534, 0.7923], ["Si", 0.6361, 0.3936, 0.7035], ["Mg", 0.4249, 0.845, 0.9389], ["O", 0.1496, 0.1443, 0.9114], ["O", 0.8077, 0.1738, 0.6395], ["Si", 0.7094, 0.8723, 0.9302], ["O", 0.0096, 0.6836, 0.7744], ["O", 0.1455, 0.5178, 0.6864], ["O", 0.1494, 0.8486, 0.6368], ["O", 0.4475, 0.0333, 0.7201], ["O", 0.5919, 0.6567, 0.7324], ["O", 0.2042, 0.0427, 0.7325], ["O", 0.4117, 0.6057, 0.8544], ["Mg", 0.2226, 0.7253, 0.777], ["Si", 0.4967, 0.17, 0.9502], ["O", 0.328, 0.6409, 0.6391], ["Si", 0.1003, 0.2348, 0.8896], ["Si", 0.5567, 0.4128, 0.7711], ["O", 0.7132, 0.5115, 0.787], ["O", 0.8608, 0.4781, 0.8766], ["O", 0.034, 0.8701, 0.9208], ["O", 0.4856, 0.3286, 0.6855]]}, "structure_after_r2scan": {"lattice_angstrom": [[9.228, 5.328, 0.0], [-9.228, 5.328, 0.0], [0.0, 0.0, 45.532]], "sites_fractional": [["Si", 0.9969, 0.5013, 0.6039], ["Si", 0.1662, 0.837, 0.601], ["Si", 0.9959, 0.9971, 0.6021], ["Si", 0.1603, 0.3344, 0.6011], ["Si", 0.331, 0.6635, 0.6023], ["Si", 0.333, 0.1771, 0.6029], ["Si", 0.5059, 0.5028, 0.6004], ["Si", 0.664, 0.8372, 0.6023], ["Si", 0.5002, 0.0074, 0.6027], ["Si", 0.6667, 0.3309, 0.6012], ["Si", 0.8355, 0.6692, 0.6014], ["Si", 0.8294, 0.1697, 0.6023], ["C", 0.1664, 0.6679, 0.5892], ["C", 0.3331, 0.0068, 0.5895], ["C", 0.1623, 0.1669, 0.5892], ["C", 0.3338, 0.4989, 0.5882], ["C", 0.4952, 0.8348, 0.5893], ["C", 0.5013, 0.3349, 0.5877], ["C", 0.6686, 0.6715, 0.5883], ["C", 0.833, 0.0035, 0.5891], ["C", 0.6659, 0.1665, 0.5867], ["C", 0.8316, 0.501, 0.5886], ["C", 0.9996, 0.8354, 0.5868], ["C", 0.9958, 0.3349, 0.5881], ["Si", 0.1666, 0.6665, 0.5471], ["Si", 0.3336, 0.0017, 0.5472], ["Si", 0.1655, 0.166, 0.5469], ["Si", 0.3334, 0.4997, 0.5466], ["Si", 0.4986, 0.8335, 0.5472], ["Si", 0.5002, 0.3331, 0.5464], ["Si", 0.6673, 0.6675, 0.5466], ["Si", 0.8335, 0.0008, 0.547], ["Si", 0.6668, 0.1663, 0.5462], ["Si", 0.8332, 0.4999, 0.5469], ["Si", 0.9997, 0.8336, 0.5461], ["Si", 0.9985, 0.3333, 0.5468], ["C", 0.1667, 0.5, 0.5329], ["C", 0.3333, 0.8333, 0.5329], ["C", 0.1667, 1.0, 0.5329], ["C", 0.3333, 0.3333, 0.5329], ["C", 0.5, 0.6667, 0.5329], ["C", 0.5, 0.1667, 0.5329], ["C", 0.6667, 0.5, 0.5329], ["C", 0.8333, 0.8333, 0.5329], ["C", 0.6667, 1.0, 0.5329], ["C", 0.8333, 0.3333, 0.5329], ["C", 0.0, 0.6667, 0.5329], ["C", 0.0, 0.1667, 0.5329], ["Si", 0.1667, 0.5, 0.4913], ["Si", 0.3333, 0.8333, 0.4913], ["Si", 0.1667, 1.0, 0.4913], ["Si", 0.3333, 0.3333, 0.4913], ["Si", 0.5, 0.6667, 0.4913], ["Si", 0.5, 0.1667, 0.4913], ["Si", 0.6667, 0.5, 0.4913], ["Si", 0.8333, 0.8333, 0.4913], ["Si", 0.6667, 1.0, 0.4913], ["Si", 0.8333, 0.3333, 0.4913], ["Si", 0.0, 0.6667, 0.4913], ["Si", 0.0, 0.1667, 0.4913], ["C", 0.1667, 0.6667, 0.4774], ["C", 0.3333, 0.0, 0.4774], ["C", 0.1667, 0.1667, 0.4774], ["C", 0.3333, 0.5, 0.4774], ["C", 0.5, 0.8333, 0.4774], ["C", 0.5, 0.3333, 0.4774], ["C", 0.6667, 0.6667, 0.4774], ["C", 0.8333, 0.0, 0.4774], ["C", 0.6667, 0.1667, 0.4774], ["C", 0.8333, 0.5, 0.4774], ["C", 0.0, 0.8333, 0.4774], ["C", 0.0, 0.3333, 0.4774], ["Si", 0.1667, 0.6667, 0.436], ["Si", 0.3333, 0.0, 0.436], ["Si", 0.1667, 0.1667, 0.436], ["Si", 0.3333, 0.5, 0.436], ["Si", 0.5, 0.8333, 0.436], ["Si", 0.5, 0.3333, 0.436], ["Si", 0.6667, 0.6667, 0.436], ["Si", 0.8333, 0.0, 0.436], ["Si", 0.6667, 0.1667, 0.436], ["Si", 0.8333, 0.5, 0.436], ["Si", 0.0, 0.8333, 0.436], ["Si", 0.0, 0.3333, 0.436], ["C", 1.0, 0.5, 0.4223], ["C", 0.1667, 0.8333, 0.4223], ["C", 0.0, 0.0, 0.4223], ["C", 0.1667, 0.3333, 0.4223], ["C", 0.3333, 0.6667, 0.4223], ["C", 0.3333, 0.1667, 0.4223], ["C", 0.5, 0.5, 0.4223], ["C", 0.6667, 0.8333, 0.4223], ["C", 0.5, 1.0, 0.4223], ["C", 0.6667, 0.3333, 0.4223], ["C", 0.8333, 0.6667, 0.4223], ["C", 0.8333, 0.1667, 0.4223], ["Si", 1.0, 0.5, 0.3807], ["Si", 0.1667, 0.8333, 0.3807], ["Si", 0.0, 0.0, 0.3807], ["Si", 0.1667, 0.3333, 0.3807], ["Si", 0.3333, 0.6667, 0.3807], ["Si", 0.3333, 0.1667, 0.3807], ["Si", 0.5, 0.5, 0.3807], ["Si", 0.6667, 0.8333, 0.3807], ["Si", 0.5, 1.0, 0.3807], ["Si", 0.6667, 0.3333, 0.3807], ["Si", 0.8333, 0.6667, 0.3807], ["Si", 0.8333, 0.1667, 0.3807], ["C", 0.1667, 0.6667, 0.3668], ["C", 0.3333, 0.0, 0.3668], ["C", 0.1667, 0.1667, 0.3668], ["C", 0.3333, 0.5, 0.3668], ["C", 0.5, 0.8333, 0.3668], ["C", 0.5, 0.3333, 0.3668], ["C", 0.6667, 0.6667, 0.3668], ["C", 0.8333, 0.0, 0.3668], ["C", 0.6667, 0.1667, 0.3668], ["C", 0.8333, 0.5, 0.3668], ["C", 0.0, 0.8333, 0.3668], ["C", 0.0, 0.3333, 0.3668], ["H", 0.1667, 0.6667, 0.3433], ["H", 0.3333, 0.0, 0.3433], ["H", 0.1667, 0.1667, 0.3433], ["H", 0.3333, 0.5, 0.3433], ["H", 0.5, 0.8333, 0.3433], ["H", 0.5, 0.3333, 0.3433], ["H", 0.6667, 0.6667, 0.3433], ["H", 0.8333, 0.0, 0.3433], ["H", 0.6667, 0.1667, 0.3433], ["H", 0.8333, 0.5, 0.3433], ["H", 0.0, 0.8333, 0.3433], ["H", 0.0, 0.3333, 0.3433], ["Si", 0.0005, 0.4897, 0.9998], ["Si", 0.1651, 0.8261, 0.0006], ["Si", 0.0039, 0.9997, 0.0006], ["Si", 0.1608, 0.3301, 0.9977], ["Si", 0.3344, 0.6646, 0.9978], ["Si", 0.3345, 0.1651, 1.0], ["Si", 0.5057, 0.4994, 0.9978], ["Si", 0.6698, 0.8344, 0.0007], ["Si", 0.4999, 0.999, 0.0016], ["Si", 0.6642, 0.3279, 0.0009], ["Si", 0.8383, 0.6666, 0.0004], ["Si", 0.8358, 0.164, 0.0006], ["C", 0.1661, 0.661, 0.0133], ["C", 0.3312, 0.9962, 0.0138], ["C", 0.1694, 0.1678, 0.0127], ["C", 0.3348, 0.4967, 0.0109], ["C", 0.501, 0.8324, 0.0135], ["C", 0.5001, 0.3327, 0.0138], ["C", 0.6693, 0.6659, 0.0129], ["C", 0.8364, 0.9986, 0.0141], ["C", 0.668, 0.1636, 0.0143], ["C", 0.8337, 0.4963, 0.0127], ["C", 0.0025, 0.8327, 0.0143], ["C", 0.9998, 0.3284, 0.0153], ["Si", 0.1665, 0.6651, 0.0549], ["Si", 0.3323, 0.9989, 0.0554], ["Si", 0.1675, 0.1676, 0.0548], ["Si", 0.3333, 0.4989, 0.0539], ["Si", 0.4998, 0.833, 0.0551], ["Si", 0.4995, 0.3336, 0.0551], ["Si", 0.6669, 0.6662, 0.0549], ["Si", 0.8341, 1.0, 0.0554], ["Si", 0.6672, 0.166, 0.0556], ["Si", 0.8333, 0.499, 0.0549], ["Si", 0.0004, 0.8332, 0.0555], ["Si", 0.0002, 0.3325, 0.0556], ["C", 0.1667, 0.5, 0.069], ["C", 0.3333, 0.8333, 0.069], ["C", 0.1667, 1.0, 0.069], ["C", 0.3333, 0.3333, 0.069], ["C", 0.5, 0.6667, 0.069], ["C", 0.5, 0.1667, 0.069], ["C", 0.6667, 0.5, 0.069], ["C", 0.8333, 0.8333, 0.069], ["C", 0.6667, 1.0, 0.069], ["C", 0.8333, 0.3333, 0.069], ["C", 0.0, 0.6667, 0.069], ["C", 0.0, 0.1667, 0.069], ["Si", 0.1667, 0.5, 0.1106], ["Si", 0.3333, 0.8333, 0.1106], ["Si", 0.1667, 1.0, 0.1106], ["Si", 0.3333, 0.3333, 0.1106], ["Si", 0.5, 0.6667, 0.1106], ["Si", 0.5, 0.1667, 0.1106], ["Si", 0.6667, 0.5, 0.1106], ["Si", 0.8333, 0.8333, 0.1106], ["Si", 0.6667, 1.0, 0.1106], ["Si", 0.8333, 0.3333, 0.1106], ["Si", 0.0, 0.6667, 0.1106], ["Si", 0.0, 0.1667, 0.1106], ["C", 0.1667, 0.6667, 0.1244], ["C", 0.3333, 0.0, 0.1244], ["C", 0.1667, 0.1667, 0.1244], ["C", 0.3333, 0.5, 0.1244], ["C", 0.5, 0.8333, 0.1244], ["C", 0.5, 0.3333, 0.1244], ["C", 0.6667, 0.6667, 0.1244], ["C", 0.8333, 0.0, 0.1244], ["C", 0.6667, 0.1667, 0.1244], ["C", 0.8333, 0.5, 0.1244], ["C", 0.0, 0.8333, 0.1244], ["C", 0.0, 0.3333, 0.1244], ["Si", 0.1667, 0.6667, 0.1659], ["Si", 0.3333, 0.0, 0.1659], ["Si", 0.1667, 0.1667, 0.1659], ["Si", 0.3333, 0.5, 0.1659], ["Si", 0.5, 0.8333, 0.1659], ["Si", 0.5, 0.3333, 0.1659], ["Si", 0.6667, 0.6667, 0.1659], ["Si", 0.8333, 0.0, 0.1659], ["Si", 0.6667, 0.1667, 0.1659], ["Si", 0.8333, 0.5, 0.1659], ["Si", 0.0, 0.8333, 0.1659], ["Si", 0.0, 0.3333, 0.1659], ["C", 1.0, 0.5, 0.1796], ["C", 0.1667, 0.8333, 0.1796], ["C", 0.0, 0.0, 0.1796], ["C", 0.1667, 0.3333, 0.1796], ["C", 0.3333, 0.6667, 0.1796], ["C", 0.3333, 0.1667, 0.1796], ["C", 0.5, 0.5, 0.1796], ["C", 0.6667, 0.8333, 0.1796], ["C", 0.5, 1.0, 0.1796], ["C", 0.6667, 0.3333, 0.1796], ["C", 0.8333, 0.6667, 0.1796], ["C", 0.8333, 0.1667, 0.1796], ["Si", 1.0, 0.5, 0.2212], ["Si", 0.1667, 0.8333, 0.2212], ["Si", 0.0, 0.0, 0.2212], ["Si", 0.1667, 0.3333, 0.2212], ["Si", 0.3333, 0.6667, 0.2212], ["Si", 0.3333, 0.1667, 0.2212], ["Si", 0.5, 0.5, 0.2212], ["Si", 0.6667, 0.8333, 0.2212], ["Si", 0.5, 1.0, 0.2212], ["Si", 0.6667, 0.3333, 0.2212], ["Si", 0.8333, 0.6667, 0.2212], ["Si", 0.8333, 0.1667, 0.2212], ["C", 0.1667, 0.6667, 0.235], ["C", 0.3333, 0.0, 0.235], ["C", 0.1667, 0.1667, 0.235], ["C", 0.3333, 0.5, 0.235], ["C", 0.5, 0.8333, 0.235], ["C", 0.5, 0.3333, 0.235], ["C", 0.6667, 0.6667, 0.235], ["C", 0.8333, 0.0, 0.235], ["C", 0.6667, 0.1667, 0.235], ["C", 0.8333, 0.5, 0.235], ["C", 0.0, 0.8333, 0.235], ["C", 0.0, 0.3333, 0.235], ["H", 0.1667, 0.6667, 0.2585], ["H", 0.3333, 0.0, 0.2585], ["H", 0.1667, 0.1667, 0.2585], ["H", 0.3333, 0.5, 0.2585], ["H", 0.5, 0.8333, 0.2585], ["H", 0.5, 0.3333, 0.2585], ["H", 0.6667, 0.6667, 0.2585], ["H", 0.8333, 0.0, 0.2585], ["H", 0.6667, 0.1667, 0.2585], ["H", 0.8333, 0.5, 0.2585], ["H", 0.0, 0.8333, 0.2585], ["H", 0.0, 0.3333, 0.2585], ["O", 0.4528, 0.4717, 0.9069], ["O", 0.7158, 0.2951, 0.6869], ["O", 0.9291, 0.5469, 0.8265], ["Si", 0.821, 0.0717, 0.7353], ["Mg", 0.9229, 0.2418, 0.8045], ["Si", 0.398, 0.4379, 0.8731], ["O", 0.0203, 0.8262, 0.6858], ["O", 0.2594, 0.5868, 0.8097], ["Si", 0.9649, 0.3997, 0.7456], ["O", 0.0003, 0.4991, 0.6389], ["O", 0.4482, 0.0626, 0.8271], ["O", 0.8405, 0.0587, 0.7716], ["Mg", 0.0073, 0.7027, 0.7341], ["Mg", 0.2509, 0.4278, 0.7857], ["O", 0.2248, 0.3614, 0.8762], ["O", 0.3417, 0.6777, 0.9629], ["O", 0.4438, 0.7721, 0.696], ["Si", 0.3481, 0.0757, 0.8015], ["O", 0.8253, 0.316, 0.9251], ["O", 0.3534, 0.1619, 0.9636], ["O", 0.9057, 0.9631, 0.8153], ["O", 0.8604, 0.98, 0.9196], ["O", 0.345, 0.4513, 0.6749], ["O", 0.6768, 0.848, 0.9653], ["Si", 0.4198, 0.3648, 0.6587], ["O", 0.7198, 0.7782, 0.6858], ["O", 0.007, 0.2666, 0.9112], ["Mg", 0.5294, 0.6988, 0.6653], ["Mg", 0.2764, 0.6243, 0.7198], ["Mg", 0.0289, 0.9618, 0.7155], ["O", 0.6659, 0.3088, 0.6366], ["O", 0.984, 0.9702, 0.6394], ["O", 0.6503, 0.9534, 0.7331], ["Si", 0.0058, 0.7347, 0.9436], ["O", 0.1236, 0.3173, 0.9624], ["O", 0.8455, 0.1682, 0.9645], ["Si", 0.2215, 0.4835, 0.6586], ["Si", 0.6637, 0.1689, 0.6559], ["Mg", 0.6926, 0.12, 0.9063], ["O", 0.8892, 0.3785, 0.7794], ["O", 0.6367, 0.299, 0.9654], ["O", 0.8624, 0.6879, 0.6372], ["Si", 0.9793, 0.4736, 0.8523], ["Si", 0.0151, 0.9975, 0.9299], ["Mg", 0.5038, 0.2, 0.8723], ["O", 0.6599, 0.7703, 0.7849], ["O", 0.9445, 0.3176, 0.8423], ["O", 0.9432, 0.5029, 0.7232], ["O", 0.4541, 0.3385, 0.8586], ["O", 0.1984, 0.0537, 0.8163], ["O", 0.7419, 0.5482, 0.699], ["O", 0.9126, 0.049, 0.71], ["O", 0.6114, 0.0863, 0.8667], ["Si", 0.0042, 0.829, 0.6516], ["Si", 0.9734, 0.3104, 0.9457], ["O", 0.4727, 0.48, 0.7759], ["O", 0.3292, 0.9521, 0.7772], ["Si", 0.0719, 0.0962, 0.8245], ["O", 0.0456, 0.1114, 0.8595], ["O", 0.4117, 0.8153, 0.8449], ["O", 0.6589, 0.844, 0.6372], ["O", 0.3356, 0.2201, 0.6384], ["Si", 0.5382, 0.981, 0.8391], ["Si", 0.841, 0.4644, 0.9119], ["O", 0.1491, 0.3434, 0.6371], ["Si", 0.7427, 0.6941, 0.7122], ["Si", 0.5361, 0.6514, 0.7628], ["Si", 0.5387, 0.9371, 0.7067], ["Mg", 0.8042, 0.9755, 0.6672], ["O", 0.664, 0.9866, 0.8164], ["O", 0.1527, 0.8098, 0.9639], ["O", 0.9878, 0.6069, 0.9226], ["O", 0.4468, 0.2342, 0.7869], ["O", 0.0171, 0.0027, 0.9651], ["Si", 0.3075, 0.6364, 0.8434], ["Si", 0.5912, 0.5372, 0.928], ["O", 0.9968, 0.4592, 0.9646], ["O", 0.5907, 0.347, 0.7384], ["O", 0.6769, 0.7069, 0.9196], ["O", 0.8767, 0.7798, 0.7342], ["O", 0.6517, 0.0409, 0.6813], ["Si", 0.3009, 0.9432, 0.7404], ["O", 0.1085, 0.2377, 0.8044], ["O", 0.8688, 0.2398, 0.7323], ["O", 0.5247, 0.5026, 0.637], ["O", 0.2197, 0.767, 0.7358], ["O", 0.491, 0.0147, 0.9644], ["O", 0.6967, 0.4751, 0.9181], ["O", 0.3966, 0.6671, 0.7585], ["O", 0.5916, 0.9098, 0.9169], ["Si", 0.7611, 0.9321, 0.7974], ["O", 0.5344, 0.5046, 0.9619], ["O", 0.5156, 0.0392, 0.6382], ["O", 0.1532, 0.5856, 0.8607], ["O", 0.134, 0.4577, 0.753], ["O", 0.8631, 0.6782, 0.9645], ["Mg", 0.9404, 0.468, 0.6796], ["O", 0.5096, 0.1496, 0.9154], ["Si", 0.8853, 0.5248, 0.7929], ["Si", 0.6361, 0.3748, 0.7035], ["Mg", 0.415, 0.8394, 0.9393], ["O", 0.1436, 0.1285, 0.912], ["O", 0.8084, 0.1661, 0.6393], ["Si", 0.6993, 0.8592, 0.9303], ["O", 0.0137, 0.6575, 0.7758], ["O", 0.1444, 0.5056, 0.6865], ["O", 0.1511, 0.8466, 0.6365], ["O", 0.4471, 0.0089, 0.7204], ["O", 0.5962, 0.6306, 0.7321], ["O", 0.2021, 0.0113, 0.7349], ["O", 0.4186, 0.5818, 0.8549], ["Mg", 0.2247, 0.6901, 0.7772], ["Si", 0.4966, 0.1649, 0.95], ["O", 0.3279, 0.6337, 0.6391], ["Si", 0.0968, 0.217, 0.8893], ["Si", 0.56, 0.3855, 0.7715], ["O", 0.7164, 0.4821, 0.7873], ["O", 0.8634, 0.4591, 0.8772], ["O", 0.0206, 0.8551, 0.9205], ["O", 0.4873, 0.3241, 0.6858]]}, "definitions": "The barrier for holes is the channel's valence edge less the insulator's, and that for electrons is the insulator's conduction edge less the channel's. By our own rule, the glass's valence edge passes over one filled level for every 20 anions, which in oxides usually puts it 0.2 to 0.7 eV under the highest, and with nitrogen can put it further. Its conduction edge passes over up to as many empty levels that are spread over fewer than ten atoms.", "run_times": ["r²SCAN and HSE06 on the channel's crystal (8 atoms): 8 s on 16 vCPUs (Intel Xeon).", "melt, quench and vibrations of the glass with PET-MAD, 6 runs (119 atoms): 2,478 to 2,575 s each on 4 vCPUs (AMD EPYC).", "r²SCAN relaxation of the glass in the DFT code, 6 runs (119 atoms): 84 to 289 s each on 16 vCPUs (AMD EPYC).", "levels of the glass in the DFT code, once with HSE06 and twice with dielectric-dependent PBE0, 6 runs (119 atoms): 257 to 471 s each on 16 vCPUs (AMD EPYC, Intel Xeon).", "melt and quench of the insulator on the channel with PET-MAD, 10 runs (288 atoms): 910 to 1,775 s each on 16 vCPUs (AMD EPYC, Intel Xeon).", "r²SCAN relaxation of the stack in the DFT code, 10 runs (384 atoms): 166 to 439 s each on 16 vCPUs (AMD EPYC, Intel Xeon)."]}